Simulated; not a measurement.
{"formula": "BaDy2O4", "space_group": "Pnma", "property": "lattice thermal conductivity", "of": {"temperature_K": 600}, "method": {"name": "the phonons' Boltzmann equation with three-phonon, four-phonon and isotope scattering, and wave-like tunnelling between branches, on forces from r²SCAN", "program": "Our DFT code, phono3py 4.13 and FourPhonon 1.3, with our own scripts for the force constants", "known_error": "In our test of r²SCAN near 300 K on 7 crystals with such strongly damped phonons, it was typically a factor of 1.4 from the measured value, and mostly too low."}, "notes": ["The crystal is taken as perfectly ordered, and any mixing of its elements on one kind of site, as in a solid solution, would usually lower the conductivity, and greatly if their masses differ widely.", "The conductivity is a mean over directions, for the perfect lattice as it is at 0 K, whether or not that survives to this temperature.", "The force constants were fitted to the forces in 50 randomly displaced supercells, with Born charges found by perturbation theory in our DFT code with r²SCAN.", "The strongest bonds set the cubic forces' share, which says little of a loosely held atom.", "The carriers' medians are weighted by the heat that each mode carries, and that of the free path needn't be the product of the other two. These medians follow whichever modes still carry the heat, so more scattering can raise them.", "The carriers' speed along a direction is only its part that way, and the figures that name no direction are of the mean.", "Branches are counted from the lowest at each wavevector.", "The phonons' mesh has 195 wavevectors, and a listed mode's share of the heat is that of all its equivalent wavevectors together. The modes nearest Γ also stand for the longer waves that the mesh misses, so their shares, and those of the lowest frequencies, depend on the mesh.", "Tunnelling between branches is in the conductivity, and is left out of the shares of the heat and of the medians.", "The 4f levels of Dy, which scatter phonons and hold heat in a real crystal, are left out.", "An element's sites are numbered in the order in which the structure lists them.", "Wavevectors q are in the reciprocal axes of the conventional cell.", "Our tests of these vibrations against measurement had no crystal with a partly filled 4f shell in the core.", "The remaining notes are on the crystal's structure and ground state.", "Dy is calculated as trivalent, with its 4f electrons held in the core, so their moment and levels are left out. Its PAW file is pslibrary's, regenerated with an added f projector that was set by agreement with VASP.", "The gap in r²SCAN is usually too narrow, but the 4f levels that are left out, above all Pr's and Tb's, can really lie inside a wide gap, and make the real one narrower still."], "caution": "Some of these results are doubtful; see the notes after them.", "structure": {"cell": {"a": 10.405, "b": 3.453, "c": 12.108}, "sites": [["Ba", "4c", 0.2471, 0.25, 0.149], ["Dy", "4c", 0.0742, 0.25, 0.389], ["Dy", "4c", 0.0777, 0.25, 0.8908], ["O", "4c", 0.0704, 0.25, 0.5744], ["O", "4c", 0.2902, 0.25, 0.8408], ["O", "4c", 0.3841, 0.25, 0.5181], ["O", "4c", 0.4817, 0.25, 0.2828]], "relaxed_in": "r²SCAN", "starting_structure": "a calculated one from the Materials Project"}, "values": {"conductivity_W_per_m_K": 3.0, "conductivity_by_axis_W_per_m_K": {"a": 2.3, "b": 4.5, "c": 2.1}, "isotopically_pure_conductivity_W_per_m_K": 3.0, "conductivity_in_100_nm_grains_W_per_m_K": 2.4, "conductivity_by_axis_within_one_100_nm_grain_W_per_m_K": {"a": 1.8, "b": 3.7, "c": 1.7}, "frequency_below_which_heat_is_carried_in_100_nm_grains_cm-1": {"50%": 68, "90%": 145}, "percent_of_heat_by_the_lowest_three_branches_in_100_nm_grains": 39, "lattice_thermal_diffusivity_mm2_per_s": 1.2, "isochoric_heat_capacity_MJ_per_m3_K": 2.55, "heat_carriers": {"median_free_path_nm": 17, "median_speed_km_per_s": 2.5, "median_lifetime_ps": 6.1, "percent_of_heat_capacity_that_carries_half_the_heat": 0.95}, "heat_carriers_along_the_best_direction": {"median_speed_km_per_s": 2.0, "median_lifetime_ps": 3.1, "percent_of_heat_capacity_that_carries_half_the_heat": 1.6}, "heat_carriers_along_the_worst_direction": {"median_speed_km_per_s": 2.0, "median_lifetime_ps": 11, "percent_of_heat_capacity_that_carries_half_the_heat": 0.24}, "frequency_below_which_heat_is_carried_cm-1": {"50%": 56, "90%": 135}, "percent_of_heat_by_frequency_cm-1": {"0 to 20": 5, "20 to 40": 22, "40 to 60": 27, "60 to 80": 11, "80 to 100": 10, "100 to 120": 9, "120 to 140": 7, "140 to 160": 3, "160 to 180": 1, "over 180": 5}, "percent_of_heat_by_branch": {"1": 16, "2": 21, "3": 12, "4": 5, "5": 6, "6": 1, "7 to 84": 39}, "modes_that_carry_the_most_heat": [{"branch": 3, "at": "q = (0, 1/13, 0)", "equivalent_wavevectors": 2, "frequency_cm-1": 43, "speed_km_per_s": 5.6, "lifetime_ps": 20, "percent_of_heat": 4.3}, {"branch": 3, "at": "q = (1/5, 1/13, 0)", "equivalent_wavevectors": 4, "frequency_cm-1": 50, "speed_km_per_s": 5.0, "lifetime_ps": 10, "percent_of_heat": 3.1}, {"branch": 2, "at": "q = (1/5, 1/13, 1/3)", "equivalent_wavevectors": 8, "frequency_cm-1": 40, "speed_km_per_s": 2.9, "lifetime_ps": 14, "percent_of_heat": 2.7}, {"branch": 3, "at": "q = (1/5, 0, 0)", "equivalent_wavevectors": 2, "frequency_cm-1": 31, "speed_km_per_s": 4.8, "lifetime_ps": 18, "percent_of_heat": 2.3}, {"branch": 2, "at": "q = (0, 1/13, 1/3)", "equivalent_wavevectors": 4, "frequency_cm-1": 35, "speed_km_per_s": 2.8, "lifetime_ps": 21, "percent_of_heat": 2.2}, {"branch": 2, "at": "q = (1/5, 1/13, 0)", "equivalent_wavevectors": 4, "frequency_cm-1": 30, "speed_km_per_s": 3.0, "lifetime_ps": 21, "percent_of_heat": 2.2}, {"branch": 2, "at": "q = (0, 0, 1/3)", "equivalent_wavevectors": 2, "frequency_cm-1": 25, "speed_km_per_s": 2.7, "lifetime_ps": 30, "percent_of_heat": 2.1}, {"branch": 2, "at": "q = (1/5, 0, 0)", "equivalent_wavevectors": 2, "frequency_cm-1": 18, "speed_km_per_s": 2.8, "lifetime_ps": 45, "percent_of_heat": 1.9}], "heat_capacity_weighted_anharmonic_linewidth_percent_of_frequency": 5.2, "cubic_forces_at_classical_thermal_displacements_percent_of_harmonic": 22, "four_phonon_percent_of_heat_carrying_phonons_scattering": 10, "tunnelling_percent_of_conductivity": 18}, "ground_state": {"method": "r²SCAN", "program": "our DFT code", "energy_above_hull_meV_per_atom": 0, "magnetic_order_without_4f_moments": "none"}, "notes_on_the_results": {"notes": ["The conductivity would be 9% higher without four-phonon scattering, and unchanged in the relaxation-time approximation.", "Our own correction for the longest sound waves, which phono3py's mesh samples poorly, gives 12% of the conductivity.", "The grains' walls are taken to scatter every phonon. The conductivity in grains includes 0.53 W/(m K) of tunnelling, which was calculated again with the walls' scattering added to the modes' widths. The values by axis within one grain include tunnelling.", "Tunnelling isn't calculated again for the mean values without four-phonon scattering and with one isotope of each element, but is held at 0.53 W/(m K).", "By the fitted force constants, the lowest optical mode at Γ is 51 cm⁻¹, moving the atoms mostly along b, with 57% of its kinetic energy on Dy (55% on Dy1) and 37% on Ba; and the lowest mode of the waves that double the cell, at q = (0, 0, 1/2), is 35 cm⁻¹, moving the atoms mostly along b, with 59% of its kinetic energy on Dy (35% on Dy1 and 25% on Dy2) and 31% on Ba. Under 40 cm⁻¹ the fit can be off by tens of cm⁻¹, and can hide a weak instability. A mode can be low because its atoms are heavy, so these shares needn't show which atom is held most loosely.", "At 600 K its phonons are strongly damped. Heat then also shifts their frequencies, which is left out, and can change the value by a third or more.", "A separate calculation of its harmonic spectrum, by frozen waves, found no imaginary mode at its own wavevectors.", "The remaining notes are on the crystal's structure and ground state.", "Learned potentials relaxed some other structures of this formula and put them higher, and DFT didn't calculate them, so one may still be lower."]}, "run_times": {"this_property": ["Drawing of randomly displaced supercells: 3 s on 4 vCPUs (AMD EPYC).", "Our DFT code, r²SCAN single point, 54 runs: from 11 s (140 atoms, 1 k-point) to 32 s (140 atoms, 4 k-points) on 16 vCPUs (AMD EPYC), summing to 16 min.", "Our DFT code, r²SCAN DFPT permittivity and Born charges with their ground state (28 atoms, 24 k-points, 24-point k-mesh for the field's response in a reduced basis): 4.2 min on 16 vCPUs (AMD EPYC).", "phono3py and FourPhonon, phonon Boltzmann transport with three-phonon scattering and randomly sampled four-phonon processes, after a fit of force constants to given forces (28 atoms, 195 three-phonon q-points): 8.3 min on 16 vCPUs (AMD EPYC).", "Together these used 7.5 vCPU-hours."]}}